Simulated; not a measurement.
{"formula": "RbTlAu2Se2", "space_group": "Amm2", "property": "band gap", "method": {"name": "HSE06, without phonons or spin–orbit coupling, but for the values that name the coupling", "program": "dft", "known_error": "In our tests on 56 compounds of Tl, Pb or Bi, HSE06 without spin–orbit coupling missed the measured gap by 0.5 eV on average, and was usually too wide."}, "notes": ["The change that spin–orbit coupling makes to the gap is from HSE06 made self-consistent with it.", "In our tests on 16 gaps under 4 eV, HSE06 with the coupling was 0.2 eV narrower than measured on average, and it can be 1 eV narrower in an ionic crystal.", "Coordinates of k are in the reciprocal axes of the conventional cell."], "structure": {"cell": {"a": 6.565, "b": 6.586, "c": 8.248}, "sites": [["Rb", "2a", 0, 0, 0], ["Tl", "2b", 0.5, 0, 0.293], ["Au", "4c", 0.2552, 0, 0.6193], ["Se", "2a", 0, 0, 0.4049], ["Se", "2b", 0.5, 0, 0.8423]], "relaxed_in": "r²SCAN+rVV10", "starting_structure": "a calculated one from the Open Quantum Materials Database"}, "values": {"band_gap_eV": 1.7, "gap_type": "direct", "valence_top_at": "zone-boundary point k = (0, 0.5, 0.5)", "conduction_bottom_at": "zone-boundary point k = (0, 0.5, 0.5)", "least_direct_gap_eV": 1.7, "band_gap_with_spin_orbit_eV": 1.48, "gap_type_with_spin_orbit": "indirect", "least_direct_gap_with_spin_orbit_eV": 1.51}, "ground_state": {"method": "r²SCAN+rVV10", "program": "dft", "energy_above_hull_meV_per_atom": 22, "band_gap_eV": 1.3, "band_gap_with_spin_orbit_eV": 1.08, "magnetic_order": "none"}, "run_times": {"this_property": ["HSE06 single point with band energies, 2 runs (6 atoms, bands at 1 k-point): 19 s (36 k-points) and 21 s (108 k-points) on 16 vCPUs (Intel Xeon).", "HSE06+SOC single point with band energies (6 atoms, 36 k-points, bands at 1 k-point): 2.0 min on 16 vCPUs (Intel Xeon).", "Together these used 43 vCPU-minutes."]}}